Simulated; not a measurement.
{"formula": "AgScV2O7", "space_group": "C2", "property": "large polarons", "method": {"name": "r²SCAN, by Fröhlich's model and Feynman's solution of it, from the band masses, the Born charges and the vibrations at Γ", "program": "dft", "known_error": "In our tests on six simple semiconductors and halides, the electrons' coupling lay within 20% of the value that follows from measurements in five (listed by Devreese, arXiv:cond-mat/0004497) and was half of it in CuCl (whose measured phonon we took from memory), and holes, edges of d or f bands and compounds of Pb, Bi or Po weren't tested."}, "notes": ["Masses are in electron masses, at the polar phonons' energy from each band edge, and α is the Fröhlich coupling. The model leaves out short-range forces, which can trap a carrier whatever its α.", "Here k is in the reciprocal vectors of the cell that is given.", "The remaining notes are on the crystal's structure and ground state.", "r²SCAN puts Cu's and Ag's filled d levels too high, so such a compound's gap is typically 0.8 to 1.5 eV too narrow, and can close."], "caution": "Some of these results are doubtful; see the notes after them.", "values": {"electron_frohlich_coupling": null, "electron_polaron_binding_meV": null, "electron_polaron_mass_m_e": null, "hole_frohlich_coupling": null, "hole_polaron_binding_meV": null, "hole_polaron_mass_m_e": null, "mean_longitudinal_polar_phonon_meV": null}, "structure": {"cell": {"a": 7.296, "b": 8.554, "c": 4.951, "beta": 103.48}, "sites": [["Ag", "2a", 0, 0, 0], ["Sc", "2a", 0, 0.6077, 0], ["V", "4c", 0.2082, 0.2661, 0.4141], ["O", "2b", 0, 0.1931, 0.5], ["O", "4c", 0.1252, 0.7846, 0.2859], ["O", "4c", 0.1613, 0.4393, 0.2528], ["O", "4c", 0.2239, 0.635, 0.8028]], "relaxed_in": "r²SCAN", "starting_structure": "a calculated one from the Open Quantum Materials Database"}, "ground_state": {"method": "r²SCAN", "program": "dft", "energy_above_hull_meV_per_atom": 0, "magnetic_order": "none"}, "notes_on_the_results": {"notes": ["A polar vibration is so soft that the coupling depends on small errors in the forces. The lowest polar one lies at 30 cm⁻¹, and its kinetic energy is 70% Ag, 14% O and 12% V. Adding (2.5 meV)² to the square of each vibration's energy changes the coupling by more than our limit of 8%.", "ε∞ is 4.59 and ε₀ is 14.2, and 1/ε∞ − 1/ε₀, as a mean over directions, is 0.146. The longitudinal polar modes that screen most lie between 23 and 119 meV. One mean stands for them only roughly. Of all this, only ε∞ counts as a value.", "Electrons, at a point near k = (0.47, 0, 0): the conductivity mass is 2.2, and α uses ⟨√m⟩² = 2.7. Summed over the polar modes, α is 4.06, and with a mean phonon of 57 meV the length √(ħ/2mω) is 5.0 Å. The polaron is bound by 245 meV, and its mass is 8.0. With the band's anisotropy, the coupling is taken to add to the polaron's mass as α = 4.88 would in a round band. By direction and band, the masses run from about 1.4 to 12 or more, so one mass stands for them only roughly. So heavy a carrier, with so short a length, may really be a small polaron, which this model doesn't describe. None of these numbers for the electrons counts as a value, since they rest on that soft vibration.", "Holes, at the zone-boundary point k = (0, 0, 0.5): the conductivity mass is 2.7, and α uses ⟨√m⟩² = 2.8. Summed over the polar modes, α is 4.36, and with a mean phonon of 55 meV the length √(ħ/2mω) is 4.9 Å. The polaron is bound by 257 meV, and its mass is 8.3. So heavy a carrier, with so short a length, may really be a small polaron, which this model doesn't describe. None of these numbers for the holes counts as a value, since they rest on that soft vibration."]}, "run_times": {"this_property": ["r²SCAN DFPT Γ-point phonons, permittivity and Born charges with their ground state (11 atoms, 120 k-points, further k-points of its own for the field's response): 35 s on 16 vCPUs (AMD EPYC).", "r²SCAN single point with band energies (11 atoms, 60 k-points, bands at 196 k-points): 12 s on 16 vCPUs (AMD EPYC).", "r²SCAN single point with band energies, 2 runs (11 atoms, 60 k-points): 9 s (bands at 5 k-points) and 40 s (bands at 105 k-points) on 4 vCPUs (AMD EPYC).", "Together these used 16 vCPU-minutes."]}}